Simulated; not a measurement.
{"formula": "Y3Cu5", "space_group": "Cmcm", "property": "relaxed structure and formation energy", "method": {"name": "r²SCAN", "program": "dft", "known_error": "On alloys and other crystals with few anions or none in our tests, it missed measured formation enthalpies by 0.05 eV per atom and volumes by 1.5% on average. Its competing phases and elements may have used any of our builds. Put on one zero, their energies agreed within 0.13 meV per atom in nine of ten, but about one magnetic run in fifty ended in another state."}, "notes": ["A learned potential took the relaxation's first steps, and DFT finished it. No distortion of lower symmetry was looked for, except any that an order of spins or orbitals brings, so the crystal may be unstable against one.", "The hull is built from a list of measured and predicted phases of these elements, in the same method. Most of those were relaxed by a learned potential and then loosely by DFT, which in a few left the potential's cell as it was.", "In our tests the cohesive energies of 22 transition metals missed by 0.4 eV per atom on average, and a compound carries its elements' errors in proportion.", "The states at the Fermi level are averaged over about 0.1 eV.", "A label such as Y1 counts that element's sites, in the structure's order.", "The formation energy is relative to hcp Y (ferromagnetic in r²SCAN, unlike the real metal; the moments lower that metal by about 40 meV per Y atom) and fcc Cu.", "Our list of phases has no other structure of this formula, so none was compared."], "structure": {"cell": {"a": 4.118, "b": 9.96, "c": 14.628}, "sites": [["Y", "4c", 0, 0.1261, 0.25], ["Y", "8f", 0, 0.4069, 0.1009], ["Cu", "4c", 0, 0.8337, 0.25], ["Cu", "8f", 0, 0.1133, 0.0404], ["Cu", "8f", 0, 0.2959, 0.6031]], "relaxed_in": "r²SCAN", "before_relaxation": {"source": "a calculated one from the Open Quantum Materials Database", "space_group": "Cmcm", "cell": {"a": 4.205, "b": 9.981, "c": 14.286}, "sites": [["Y", "4c", 0, 0.1264, 0.25], ["Y", "8f", 0, 0.408, 0.1023], ["Cu", "4c", 0, 0.8366, 0.25], ["Cu", "8f", 0, 0.1117, 0.0408], ["Cu", "8f", 0, 0.2965, 0.6014]]}}, "values": {"formation_energy_eV_per_atom": -0.238, "energy_above_hull_meV_per_atom": 6, "cohesive_energy_eV_per_atom": 4.22, "band_gap_eV": 0.0, "states_at_fermi_level_per_eV_per_atom": 0.62, "unenhanced_sommerfeld_coefficient_mJ_per_K2_per_mol_of_atoms": 1.47, "density_g_per_cm3": 6.47, "volume_Å3_per_atom": 18.75, "magnetic_order": "none", "dimensions_of_bonding": 3, "is_polar": false, "nearest_neighbours_Å": {"Cu–Cu": 2.43, "Y–Cu": 2.88}, "neighbours": {"Y1": "9 Cu at 2.91 to 3.08 Å and 6 Y (2 at 3.55 and 4 at 3.71 Å)", "Y2": "11 Cu at 2.88 to 3.18 Å and 4 Y (1 at 3.49, 1 at 3.55 and 2 at 3.71 Å)", "Cu1": "2 Cu at 2.51 Å (118° apart) and 7 Y (1 at 2.91, 2 at 2.92 and 4 at 3.09 Å)", "Cu2": "4 Cu (2 at 2.43, 1 at 2.55 and 1 at 2.78 Å) and 6 Y at 2.92 to 3.07 Å", "Cu3": "4 Cu (2 at 2.43, 1 at 2.51 and 1 at 2.78 Å) and 6 Y at 2.88 to 3.18 Å"}, "lowest_mixture_of_other_formulas": [{"formula": "YCu2", "space_group": "Imma", "share_of_atoms": 0.75, "formation_energy_eV_per_atom": -0.244, "structure_is_from": "the Materials Project"}, {"formula": "YCu", "space_group": "Pnma", "share_of_atoms": 0.25, "formation_energy_eV_per_atom": -0.242, "structure_is_from": "the Materials Project"}], "energy_above_that_mixture_meV_per_atom": 6}, "notes_on_the_results": {"notes": ["The relaxed crystal is itself among the listed phases, one from OQMD.", "No lower state came from starting with parallel or opposed spins."]}, "run_times": {"relaxation_and_ground_state": ["The learned potential PET-MAD, first guess at the structure, which DFT may not use (16 atoms): 13 s on 4 vCPUs (AMD EPYC).", "r²SCAN single point, 2 runs (16 atoms, spin-polarised): 6 s (40 k-points) and 18 s (120 k-points, light settings) on 16 vCPUs (AMD EPYC).", "r²SCAN single point, 9 runs: from 17 s (16 atoms, 300 k-points) to 4.3 min (32 atoms, 60 k-points, spin-polarised, light settings) on 4 vCPUs, summing to 17 min.", "r²SCAN relaxation (16 atoms, 180 k-points, 9 steps): 3.4 min on 4 vCPUs (Intel Xeon Platinum 8259CL).", "r²SCAN single point with band energies (16 atoms, 160 k-points, bands at 169 k-points): 92 s on 4 vCPUs (Intel Xeon 6975P-C).", "Together these used 96 vCPU-minutes."]}}